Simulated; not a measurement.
{"formula": "NiAl", "space_group": "Pm-3m", "property": "a first look at the mean thermal expansion and, from orthorhombic up, each axis's", "method": {"name": "quasi-harmonic phonons in a learned potential, starting from the crystal as relaxed in r²SCAN", "program": "the learned potential PET-OMat", "settings": {"potential": "PET-OMat"}, "run_in": "PET-OMat", "by_quantity": ["bulk modulus: PET-OMat, Reuss's bound at 300 K, on a structure that the potential relaxed and DFT didn't", "Grüneisen parameter, linear thermal expansion: PET-OMat, quasi-harmonic to first order, on a structure that the potential relaxed and DFT didn't, at 300 K", "heat capacity: PET-OMat, quasi-harmonic to first order, at constant pressure, on a structure that the potential relaxed and DFT didn't, at 300 K", "mean linear thermal expansion: PET-OMat, quasi-harmonic to first order, on a structure that the potential relaxed and DFT didn't"], "in_general": "The potential, not DFT, relaxes the crystal, whose phonons are calculated with it pulled and pushed. Grüneisen's relation gives the expansion, at the volume of 0 K. A potential's phonons can change erratically with strain. Which axis expands most is often wrong. The potential gives the forces and stresses. Our own scripts relax the crystal and take its compliance and force constants by finite differences, phonopy interpolates those, and the scripts sum over the modes.", "caveats": ["This first-order formula was chosen here over the full quasi-harmonic one because it matched measured expansions better, and this crystal may have been among those compared."]}, "notes": ["Thermal expansion, quasi-harmonic to first order, in the learned potential PET-OMat, which learned PBE. The potential itself relaxed the crystal, to 12.02 Å³ per atom, and every value here is for that structure, which DFT didn't relax. The phonons are on a dense mesh, with the crystal pulled and pushed a little. It leaves out electrons, spins, defects, melting and other changes of phase, and any anharmonicity beyond the modes' shift with strain."], "structure": {"cell": {"a": 2.863}, "sites": [["Ni", "1a", 0, 0, 0], ["Al", "1b", 0.5, 0.5, 0.5]], "relaxed_in": "r²SCAN", "starting_structure": "a measured one from the Crystallography Open Database"}, "values": {"mean_linear_thermal_expansion_at_300_K_by_a_learned_potential_in_10⁻⁶/K": 13.5, "mean_linear_thermal_expansion_from_300_to_1000_K_by_a_learned_potential_in_10⁻⁶/K": 14.5, "mean_Grüneisen_parameter_at_300_K_by_a_learned_potential": 2.03, "thermal_pressure_coefficient_at_300_K_by_a_learned_potential_in_MPa/K": 6.24, "Reuss_bulk_modulus_at_300_K_by_a_learned_potential_in_GPa": "149.3 (and 158.0 at 0 K without vibrations)", "heat_capacity_at_constant_pressure_at_300_K_by_a_learned_potential_in_J/(K·mol_of_atoms)": 23.0, "thermal_expansion_along_a_at_300_K_by_a_learned_potential_in_10⁻⁶/K": 13.5, "thermal_expansion_along_b_at_300_K_by_a_learned_potential_in_10⁻⁶/K": 13.5, "thermal_expansion_along_c_at_300_K_by_a_learned_potential_in_10⁻⁶/K": 13.5}, "notes_on_the_results": {"notes": ["At 300 K the mean linear coefficient is 13.5 × 10⁻⁶/K. The mean coefficient is 7.5 at 100 K, 12.0 at 200 K, 14.1 at 400 K, 14.4 at 500 K, 14.7 at 700 K and 14.8 at 1000 K, and averages 14.5 from 300 to 1000 K. The modes and the stiffness are kept as at 0 K, so a real crystal's coefficient usually rises further when hot.", "At 300 K the coefficient is the mean Grüneisen parameter, 2.03, times the heat capacity, 3.08 J/(K cm³), over three times the bulk modulus, 153.9 GPa by Reuss's bound, all at the volume that zero-point motion gives at 0 K. The first two multiply to the thermal pressure coefficient, by which the pressure rises at fixed volume: 6.24 MPa/K.", "The lower half of the modes, at 139 cm⁻¹ on average and with 90% of their kinetic energy on Ni, have a Grüneisen parameter of 2.16, and add 7.7 × 10⁻⁶/K to the mean coefficient. For the upper half (307 cm⁻¹, 90% on Al) those are 1.87 and 5.8.", "Zero-point motion changes the static crystal's volume by +0.70%, and warming to 300 K by a further +0.78%. That takes the bulk modulus from the static crystal's 158.0 GPa to 149.3. The heat capacity at 300 K is 22.4 J/(K·mol of atoms) at constant volume, and 23.0 at constant pressure."]}, "run_times": {"this_calculation": ["The learned potential PET-OMat, relaxation (2 atoms): 14 s on 4 vCPUs (Intel Xeon).", "The learned potential PET-OMat, relaxation, and quasi-harmonic phonons in supercells (2-atom unit cell): 23 s on 4 vCPUs (Intel Xeon).", "Together these used 2.5 vCPU-minutes."]}}